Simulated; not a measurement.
{"formula": "FeRhIrGa", "space_group": "F-43m", "property": "plasma frequency and Fermi velocity", "method": {"name": "r²SCAN", "program": "The DFT code and BoltzTraP2 26.3.1", "known_error": "In our tests on 28 metals, its plasma frequencies missed the measured ones by 13% in the median and were mostly too high, most of all in the magnets Fe and FeSn, at 1.7 and 2.6 times the measured."}, "notes": ["BoltzTraP2 interpolated the bands from 145 irreducible k-points. The sums over the Fermi surface are at 300 K, without spin–orbit coupling. The plasma frequency is Drude's, unscreened. All electrons are taken to have one mean free path λ, which isn't calculated. Correlations that make electrons heavier are left out.", "These are the figures of the magnetic order that is given, and can change much with that order.", "The remaining notes are on the crystal's structure and ground state.", "r²SCAN puts the magnetic metals Cr, Fe and Co too low in energy beside many of their compounds, so one that has been made can seem unstable, most of all where that element is among its competing phases.", "r²SCAN can give a metal moments that are too large, or that the real one lacks, and can choose the wrong order."], "values": {"plasma_frequency_eV": 4.6, "rms_fermi_velocity_1e5_m_per_s": 4.63, "resistivity_times_mean_free_path_1e-16_ohm_m2": 16.0, "spin_polarisation_of_current_percent": 84}, "structure": {"cell": {"a": 6.009}, "sites": [["Fe", "4a", 0, 0, 0], ["Rh", "4c", 0.25, 0.25, 0.25], ["Ir", "4d", 0.75, 0.75, 0.75], ["Ga", "4b", 0.5, 0.5, 0.5]], "relaxed_in": "r²SCAN", "starting_structure": "a calculated one from the Alexandria database"}, "ground_state": {"method": "r²SCAN", "program": "dft", "energy_above_hull_meV_per_atom": 1, "magnetic_order": "ferromagnetic"}, "notes_on_the_results": {"notes": ["The mean plasma frequency is 4.42 eV for the majority spin and 1.28 eV for the minority spin, which add in squares. In these sums the two spins have 0.15 and 0.36 states per eV and atom, with root-mean-square velocities of 8.17 and 1.54 × 10⁵ m/s. With one relaxation time, the current's spin polarisation is 84%, in favour of the majority spin."]}, "run_times": {"this_property": ["r²SCAN single point with band energies, 3 runs (4 atoms, 16×16×16 k-mesh, spin-polarised): from 26 s (bands at 56 k-points) to 46 s (bands at 320 k-points) on 4 vCPUs (AMD EPYC), summing to 1.7 min.", "BoltzTraP2, band interpolation and Boltzmann transport, 2 runs (4 atoms, 9 bands): 21 s (145 irreducible k-points) and 24 s (56 irreducible k-points) on 4 vCPUs (AMD EPYC).", "Together these used 9.7 vCPU-minutes."]}}